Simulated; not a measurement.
{"material": "amorphous Tb₀.₇B₀.₃O₁.₅ on GaN", "family": "amorphous insulators on GaN and silicon carbide", "design": {"channel": "GaN", "host": "Tb", "guest": "B", "share": 0.3, "nitrogen": 0}, "what": "one periodic stack of amorphous Tb₀.₇B₀.₃O₁.₅ and GaN(0001), with two interfaces", "formula": "Ga120Tb31B13H18N120O75", "method": "Quenched from the melt with the learned potential PET-MAD, and partly relaxed in r²SCAN (our DFT code) with the channel's inner planes held. The barriers use this stack's line-up, HSE06 edges for the channel, and dielectric-dependent PBE0 edges for the vibrating glass. The channel is two mirrored halves, whose backs are capped with hydrogen and face each other across a gap.", "check_against_measurements": {"summary": "Barriers for holes were compared with 18 photoemission values from three groups, mostly of simple oxides on GaN. A change of insulator within one group's values was 0.63 eV off, against 1.03 eV for predicting no change, but among the metal oxides alone it was hardly better than predicting no change. Barriers for electrons failed the same check (1.6 eV off, no better than no change), and oxynitrides, the interface's own dipole and the other properties are unchecked.", "properties": {"barrier for holes": {"bar": "missed, with an error in a change of 0.63 eV, where 0.5 was allowed and predicting no change gives 1.03", "least_change_taken_as_resolved": "0.65 eV"}}, "failed": {"barrier for electrons": "an error in a change of 1.63 eV, against a bar of 0.50 and 1.60 for predicting no change"}}, "known_limit": "Against 12 measured cases on GaN and SiC, ten of this method's conduction edges were within about 0.8 eV, as often high as low. MgO's was about 3 eV too low, and that of an oxide of Al and Ti 1.5 eV too high. So a change in the barrier for electrons between insulators was no better than predicting none. Where our DFT code holds a lanthanide's 4f shell in the core, it uses pslibrary's PAW files with an added f projector. That projector was set by agreement with VASP, so a repeat in VASP isn't wholly independent.", "caveats": ["The learned potential treated Tb as Y. DFT has Tb with its 4f shell in the core, so the edges leave out any 4f levels.", "By our own rule, a cell is partly crystallised if its cations' strongest Bragg peak is over half a perfect crystal's. Glassy ones have 0.15 to 0.4 of it, and some lie between.", "The hybrid's gaps of these glasses can miss those of real films by about 2 eV either way. Silica's is 9.9 eV against a measured 8.9 (Afanas'ev and Stesmans, 2000), and MgO's barriers on GaN are 2.3 eV for holes and 0.1 for electrons, against a measured 1.2 and 2.8 (Supardan and colleagues, 2019)."], "quench_ps": 13.8, "partly_crystallised": false, "strongest_bragg_peak_of_the_cations": 0.248, "barriers_ev": {"electrons": 1.337, "holes": 1.846}, "r2scan_gap_at_one_k_point_ev": 2.252, "largest_force_left_ev_angstrom": 0.108, "structure_from_learned_potential": {"lattice_angstrom": [[9.567, 5.524, 0.0], [-9.567, 5.524, 0.0], [0.0, 0.0, 45.92]], "sites_fractional": [["Ga", 0.9996, 0.5073, 0.6134], ["Ga", 0.1691, 0.8302, 0.6091], ["Ga", 0.9944, 0.9896, 0.6118], ["Ga", 0.1697, 0.337, 0.6114], ["Ga", 0.3332, 0.6599, 0.6103], ["Ga", 0.3353, 0.1654, 0.6125], ["Ga", 0.495, 0.4948, 0.6102], ["Ga", 0.6657, 0.8301, 0.6083], ["Ga", 0.5, 0.9919, 0.6117], ["Ga", 0.6654, 0.3309, 0.612], ["Ga", 0.8238, 0.6624, 0.6095], ["Ga", 0.844, 0.1712, 0.611], ["N", 0.1689, 0.6635, 0.5966], ["N", 0.337, 0.0007, 0.5973], ["N", 0.1639, 0.1635, 0.5992], ["N", 0.3323, 0.4956, 0.5952], ["N", 0.4983, 0.8282, 0.5964], ["N", 0.4991, 0.3301, 0.5971], ["N", 0.6602, 0.6611, 0.5955], ["N", 0.8337, 0.999, 0.5969], ["N", 0.6686, 0.1629, 0.5984], ["N", 0.8302, 0.4986, 0.5976], ["N", 0.9968, 0.8257, 0.5966], ["N", 0.0055, 0.3416, 0.5974], ["Ga", 0.1666, 0.6653, 0.5545], ["Ga", 0.3345, 0.0008, 0.5547], ["Ga", 0.1666, 0.1666, 0.5555], ["Ga", 0.3331, 0.4993, 0.5538], ["Ga", 0.4992, 0.8327, 0.5541], ["Ga", 0.5, 0.3328, 0.5547], ["Ga", 0.6655, 0.6653, 0.5536], ["Ga", 0.834, 0.0006, 0.5544], ["Ga", 0.667, 0.1661, 0.5553], ["Ga", 0.8333, 0.4994, 0.5549], ["Ga", 0.9995, 0.8324, 0.5543], ["Ga", 0.0014, 0.3354, 0.555], ["N", 0.0, 0.5, 0.5405], ["N", 0.1667, 0.8333, 0.5405], ["N", 0.0, 0.0, 0.5405], ["N", 0.1667, 0.3333, 0.5405], ["N", 0.3333, 0.6667, 0.5405], ["N", 0.3333, 0.1667, 0.5405], ["N", 0.5, 0.5, 0.5405], ["N", 0.6667, 0.8333, 0.5405], ["N", 0.5, 0.0, 0.5405], ["N", 0.6667, 0.3333, 0.5405], ["N", 0.8333, 0.6667, 0.5405], ["N", 0.8333, 0.1667, 0.5405], ["Ga", 0.0, 0.5, 0.4979], ["Ga", 0.1667, 0.8333, 0.4979], ["Ga", 0.0, 0.0, 0.4979], ["Ga", 0.1667, 0.3333, 0.4979], ["Ga", 0.3333, 0.6667, 0.4979], ["Ga", 0.3333, 0.1667, 0.4979], ["Ga", 0.5, 0.5, 0.4979], ["Ga", 0.6667, 0.8333, 0.4979], ["Ga", 0.5, 0.0, 0.4979], ["Ga", 0.6667, 0.3333, 0.4979], ["Ga", 0.8333, 0.6667, 0.4979], ["Ga", 0.8333, 0.1667, 0.4979], ["N", 0.1667, 0.6667, 0.4839], ["N", 0.3333, 1.0, 0.4839], ["N", 0.1667, 0.1667, 0.4839], ["N", 0.3333, 0.5, 0.4839], ["N", 0.5, 0.8333, 0.4839], ["N", 0.5, 0.3333, 0.4839], ["N", 0.6667, 0.6667, 0.4839], ["N", 0.8333, 1.0, 0.4839], ["N", 0.6667, 0.1667, 0.4839], ["N", 0.8333, 0.5, 0.4839], ["N", 0.0, 0.8333, 0.4839], ["N", 1.0, 0.3333, 0.4839], ["Ga", 0.1667, 0.6667, 0.4413], ["Ga", 0.3333, 1.0, 0.4413], ["Ga", 0.1667, 0.1667, 0.4413], ["Ga", 0.3333, 0.5, 0.4413], ["Ga", 0.5, 0.8333, 0.4413], ["Ga", 0.5, 0.3333, 0.4413], ["Ga", 0.6667, 0.6667, 0.4413], ["Ga", 0.8333, 1.0, 0.4413], ["Ga", 0.6667, 0.1667, 0.4413], ["Ga", 0.8333, 0.5, 0.4413], ["Ga", 0.0, 0.8333, 0.4413], ["Ga", 1.0, 0.3333, 0.4413], ["N", 0.0, 0.5, 0.4274], ["N", 0.1667, 0.8333, 0.4274], ["N", 0.0, 0.0, 0.4274], ["N", 0.1667, 0.3333, 0.4274], ["N", 0.3333, 0.6667, 0.4274], ["N", 0.3333, 0.1667, 0.4274], ["N", 0.5, 0.5, 0.4274], ["N", 0.6667, 0.8333, 0.4274], ["N", 0.5, 0.0, 0.4274], ["N", 0.6667, 0.3333, 0.4274], ["N", 0.8333, 0.6667, 0.4274], ["N", 0.8333, 0.1667, 0.4274], ["Ga", 0.0, 0.5, 0.3848], ["Ga", 0.1667, 0.8333, 0.3848], ["Ga", 0.0, 0.0, 0.3848], ["Ga", 0.1667, 0.3333, 0.3848], ["Ga", 0.3333, 0.6667, 0.3848], ["Ga", 0.3333, 0.1667, 0.3848], ["Ga", 0.5, 0.5, 0.3848], ["Ga", 0.6667, 0.8333, 0.3848], ["Ga", 0.5, 0.0, 0.3848], ["Ga", 0.6667, 0.3333, 0.3848], ["Ga", 0.8333, 0.6667, 0.3848], ["Ga", 0.8333, 0.1667, 0.3848], ["N", 0.1667, 0.6667, 0.3708], ["N", 0.3333, 1.0, 0.3708], ["N", 0.1667, 0.1667, 0.3708], ["N", 0.3333, 0.5, 0.3708], ["N", 0.5, 0.8333, 0.3708], ["N", 0.5, 0.3333, 0.3708], ["N", 0.6667, 0.6667, 0.3708], ["N", 0.8333, 1.0, 0.3708], ["N", 0.6667, 0.1667, 0.3708], ["N", 0.8333, 0.5, 0.3708], ["N", 0.0, 0.8333, 0.3708], ["N", 1.0, 0.3333, 0.3708], ["H", 0.3333, 1.0, 0.3486], ["H", 0.1667, 0.1667, 0.3486], ["H", 0.3333, 0.5, 0.3486], ["H", 0.5, 0.8333, 0.3486], ["H", 0.6667, 0.6667, 0.3486], ["H", 0.6667, 0.1667, 0.3486], ["H", 0.8333, 0.5, 0.3486], ["H", 0.0, 0.8333, 0.3486], ["H", 1.0, 0.3333, 0.3486], ["Ga", 0.0019, 0.5045, 0.9972], ["Ga", 0.161, 0.8278, 0.0024], ["Ga", 0.9988, 0.0029, 0.9998], ["Ga", 0.1715, 0.3357, 0.9993], ["Ga", 0.3224, 0.6622, 0.005], ["Ga", 0.3298, 0.1602, 0.9987], ["Ga", 0.4966, 0.5071, 0.9996], ["Ga", 0.6618, 0.8319, 0.9968], ["Ga", 0.4904, 0.9913, 0.999], ["Ga", 0.6631, 0.3352, 0.9999], ["Ga", 0.8316, 0.6681, 0.0007], ["Ga", 0.8296, 0.1658, 0.9986], ["N", 0.1568, 0.6625, 0.017], ["N", 0.3295, 0.9966, 0.0144], ["N", 0.1668, 0.1663, 0.0138], ["N", 0.3303, 0.4987, 0.0158], ["N", 0.4974, 0.8299, 0.0137], ["N", 0.495, 0.335, 0.0125], ["N", 0.6648, 0.6694, 0.0136], ["N", 0.8274, 0.9983, 0.0129], ["N", 0.6605, 0.1639, 0.0126], ["N", 0.8331, 0.4997, 0.0131], ["N", 0.9974, 0.8358, 0.0142], ["N", 0.9994, 0.3346, 0.0116], ["Ga", 0.1644, 0.6656, 0.058], ["Ga", 0.3334, 0.0001, 0.0565], ["Ga", 0.167, 0.1666, 0.0561], ["Ga", 0.333, 0.4988, 0.0573], ["Ga", 0.5012, 0.8338, 0.0563], ["Ga", 0.4991, 0.3336, 0.0557], ["Ga", 0.6662, 0.6674, 0.0561], ["Ga", 0.8322, 0.9994, 0.0557], ["Ga", 0.666, 0.1662, 0.0557], ["Ga", 0.8343, 0.5, 0.0559], ["Ga", 0.9997, 0.834, 0.0566], ["Ga", 0.0003, 0.3342, 0.0552], ["N", 0.0, 0.5, 0.0705], ["N", 0.1667, 0.8333, 0.0705], ["N", 0.0, 0.0, 0.0705], ["N", 0.1667, 0.3333, 0.0705], ["N", 0.3333, 0.6667, 0.0705], ["N", 0.3333, 0.1667, 0.0705], ["N", 0.5, 0.5, 0.0705], ["N", 0.6667, 0.8333, 0.0705], ["N", 0.5, 0.0, 0.0705], ["N", 0.6667, 0.3333, 0.0705], ["N", 0.8333, 0.6667, 0.0705], ["N", 0.8333, 0.1667, 0.0705], ["Ga", 0.0, 0.5, 0.1131], ["Ga", 0.1667, 0.8333, 0.1131], ["Ga", 0.0, 0.0, 0.1131], ["Ga", 0.1667, 0.3333, 0.1131], ["Ga", 0.3333, 0.6667, 0.1131], ["Ga", 0.3333, 0.1667, 0.1131], ["Ga", 0.5, 0.5, 0.1131], ["Ga", 0.6667, 0.8333, 0.1131], ["Ga", 0.5, 0.0, 0.1131], ["Ga", 0.6667, 0.3333, 0.1131], ["Ga", 0.8333, 0.6667, 0.1131], ["Ga", 0.8333, 0.1667, 0.1131], ["N", 0.1667, 0.6667, 0.1271], ["N", 0.3333, 1.0, 0.1271], ["N", 0.1667, 0.1667, 0.1271], ["N", 0.3333, 0.5, 0.1271], ["N", 0.5, 0.8333, 0.1271], ["N", 0.5, 0.3333, 0.1271], ["N", 0.6667, 0.6667, 0.1271], ["N", 0.8333, 1.0, 0.1271], ["N", 0.6667, 0.1667, 0.1271], ["N", 0.8333, 0.5, 0.1271], ["N", 0.0, 0.8333, 0.1271], ["N", 1.0, 0.3333, 0.1271], ["Ga", 0.1667, 0.6667, 0.1697], ["Ga", 0.3333, 1.0, 0.1697], ["Ga", 0.1667, 0.1667, 0.1697], ["Ga", 0.3333, 0.5, 0.1697], ["Ga", 0.5, 0.8333, 0.1697], ["Ga", 0.5, 0.3333, 0.1697], ["Ga", 0.6667, 0.6667, 0.1697], ["Ga", 0.8333, 1.0, 0.1697], ["Ga", 0.6667, 0.1667, 0.1697], ["Ga", 0.8333, 0.5, 0.1697], ["Ga", 0.0, 0.8333, 0.1697], ["Ga", 1.0, 0.3333, 0.1697], ["N", 0.0, 0.5, 0.1836], ["N", 0.1667, 0.8333, 0.1836], ["N", 0.0, 0.0, 0.1836], ["N", 0.1667, 0.3333, 0.1836], ["N", 0.3333, 0.6667, 0.1836], ["N", 0.3333, 0.1667, 0.1836], ["N", 0.5, 0.5, 0.1836], ["N", 0.6667, 0.8333, 0.1836], ["N", 0.5, 0.0, 0.1836], ["N", 0.6667, 0.3333, 0.1836], ["N", 0.8333, 0.6667, 0.1836], ["N", 0.8333, 0.1667, 0.1836], ["Ga", 0.0, 0.5, 0.2262], ["Ga", 0.1667, 0.8333, 0.2262], ["Ga", 0.0, 0.0, 0.2262], ["Ga", 0.1667, 0.3333, 0.2262], ["Ga", 0.3333, 0.6667, 0.2262], ["Ga", 0.3333, 0.1667, 0.2262], ["Ga", 0.5, 0.5, 0.2262], ["Ga", 0.6667, 0.8333, 0.2262], ["Ga", 0.5, 0.0, 0.2262], ["Ga", 0.6667, 0.3333, 0.2262], ["Ga", 0.8333, 0.6667, 0.2262], ["Ga", 0.8333, 0.1667, 0.2262], ["N", 0.1667, 0.6667, 0.2402], ["N", 0.3333, 1.0, 0.2402], ["N", 0.1667, 0.1667, 0.2402], ["N", 0.3333, 0.5, 0.2402], ["N", 0.5, 0.8333, 0.2402], ["N", 0.5, 0.3333, 0.2402], ["N", 0.6667, 0.6667, 0.2402], ["N", 0.8333, 1.0, 0.2402], ["N", 0.6667, 0.1667, 0.2402], ["N", 0.8333, 0.5, 0.2402], ["N", 0.0, 0.8333, 0.2402], ["N", 1.0, 0.3333, 0.2402], ["H", 0.3333, 1.0, 0.2624], ["H", 0.1667, 0.1667, 0.2624], ["H", 0.3333, 0.5, 0.2624], ["H", 0.5, 0.8333, 0.2624], ["H", 0.6667, 0.6667, 0.2624], ["H", 0.6667, 0.1667, 0.2624], ["H", 0.8333, 0.5, 0.2624], ["H", 0.0, 0.8333, 0.2624], ["H", 1.0, 0.3333, 0.2624], ["O", 0.8831, 0.2018, 0.6501], ["Tb", 0.9011, 0.3348, 0.7488], ["O", 0.4253, 0.2855, 0.8571], ["Tb", 0.0227, 0.3903, 0.6793], ["O", 0.4831, 0.0798, 0.902], ["O", 0.9751, 0.293, 0.8904], ["Tb", 0.5164, 0.3428, 0.6832], ["Tb", 0.8201, 0.5177, 0.9322], ["O", 0.6459, 0.6398, 0.8758], ["Tb", 0.691, 0.1574, 0.6728], ["Tb", 0.9936, 0.7563, 0.6739], ["O", 0.9905, 0.0146, 0.9598], ["B", 0.7924, 0.6977, 0.8756], ["B", 0.3076, 0.1841, 0.7407], ["O", 0.5938, 0.4555, 0.9108], ["O", 0.4815, 0.2396, 0.8099], ["O", 0.8311, 0.4893, 0.7665], ["Tb", 0.8432, 0.8436, 0.9349], ["Tb", 0.2889, 0.9836, 0.7898], ["Tb", 0.6018, 0.3469, 0.7694], ["O", 0.6526, 0.3192, 0.6515], ["O", 0.8593, 0.9899, 0.8158], ["O", 0.3398, 0.5605, 0.7623], ["B", 0.8634, 0.3133, 0.8839], ["O", 0.6308, 0.0029, 0.8451], ["Tb", 0.0351, 0.4721, 0.8334], ["O", 0.4772, 0.9742, 0.9588], ["O", 0.1083, 0.4835, 0.7248], ["O", 0.5147, 0.1467, 0.6988], ["Tb", 0.2928, 0.9513, 0.9303], ["O", 0.3649, 0.5201, 0.6925], ["Tb", 0.8511, 0.783, 0.8038], ["O", 0.3372, 0.1433, 0.9584], ["B", 0.0086, 0.7871, 0.7425], ["O", 0.6761, 0.1835, 0.7673], ["O", 0.3173, 0.2366, 0.713], ["O", 0.9356, 0.6252, 0.8103], ["O", 0.6964, 0.8519, 0.759], ["O", 0.8324, 0.3006, 0.7054], ["O", 0.0419, 0.2048, 0.7073], ["O", 0.3536, 0.6281, 0.6493], ["O", 0.335, 0.1614, 0.6532], ["O", 0.1675, 0.6858, 0.8541], ["O", 0.0259, 0.5465, 0.9558], ["Tb", 0.3802, 0.3351, 0.9364], ["Tb", 0.1147, 0.8772, 0.8539], ["B", 0.536, 0.8605, 0.8421], ["O", 0.0842, 0.9453, 0.8079], ["Tb", 0.4342, 0.6834, 0.9363], ["O", 0.2737, 0.641, 0.9664], ["Tb", 0.5154, 0.1324, 0.8578], ["O", 0.1912, 0.2149, 0.9046], ["B", 0.4188, 0.2923, 0.8276], ["O", 0.639, 0.5801, 0.7853], ["O", 0.0355, 0.5061, 0.7859], ["O", 0.1949, 0.3312, 0.9596], ["O", 0.8659, 0.767, 0.8515], ["O", 0.9437, 0.0236, 0.8999], ["O", 0.3266, 0.9814, 0.8365], ["O", 0.9142, 0.1464, 0.7656], ["B", 0.5554, 0.5328, 0.895], ["Tb", 0.2441, 0.691, 0.7476], ["O", 0.1284, 0.8077, 0.7558], ["O", 0.2785, 0.5587, 0.8413], ["Tb", 0.2505, 0.3436, 0.8634], ["O", 0.3935, 0.1367, 0.7516], ["O", 0.4191, 0.5126, 0.8981], ["O", 0.2207, 0.2, 0.7601], ["O", 0.7861, 0.3295, 0.9047], ["B", 0.1724, 0.674, 0.9511], ["O", 0.5566, 0.7924, 0.8194], ["Tb", 0.014, 0.2027, 0.9349], ["O", 0.6503, 0.8235, 0.9549], ["Tb", 0.5043, 0.7813, 0.683], ["O", 0.4625, 0.4777, 0.6503], ["O", 0.3643, 0.8279, 0.7102], ["O", 0.3416, 0.351, 0.8166], ["Tb", 0.5257, 0.0287, 0.7354], ["O", 0.785, 0.6703, 0.6508], ["O", 0.1791, 0.8245, 0.6483], ["B", 0.3476, 0.4985, 0.6611], ["O", 0.8309, 0.6768, 0.9609], ["O", 0.2044, 0.3689, 0.6529], ["O", 0.6662, 0.8064, 0.6485], ["O", 0.8265, 0.1685, 0.9579], ["O", 0.1348, 0.9518, 0.6967], ["Tb", 0.6414, 0.1589, 0.9378], ["O", 0.6681, 0.3431, 0.9595], ["Tb", 0.8908, 0.1014, 0.8578], ["Tb", 0.3272, 0.9738, 0.6781], ["O", 0.1423, 0.9729, 0.8976], ["O", 0.0577, 0.2838, 0.8308], ["O", 0.9948, 0.5367, 0.6528], ["O", 0.9381, 0.6909, 0.7206], ["O", 0.2375, 0.7188, 0.9226], ["Tb", 0.1375, 0.1307, 0.6752], ["O", 0.7148, 0.7471, 0.6937], ["O", 0.1638, 0.7956, 0.9632], ["O", 0.1006, 0.0984, 0.8589], ["O", 0.4092, 0.8882, 0.7727], ["O", 0.4188, 0.796, 0.8598], ["Tb", 0.0718, 0.142, 0.7984], ["O", 0.5948, 0.4398, 0.7274], ["O", 0.9302, 0.8457, 0.7538], ["O", 0.6694, 0.9881, 0.7065], ["O", 0.4743, 0.5317, 0.9604], ["O", 0.9832, 0.954, 0.6509], ["O", 0.5036, 0.9604, 0.6519], ["B", 0.2891, 0.6821, 0.8526], ["Tb", 0.2435, 0.3888, 0.7297], ["Tb", 0.6913, 0.9914, 0.7904], ["O", 0.828, 0.3036, 0.8545], ["B", 0.9341, 0.5487, 0.7873], ["O", 0.8587, 0.694, 0.9004], ["Tb", 0.7171, 0.6569, 0.7378], ["B", 0.7261, 0.7426, 0.6636], ["Tb", 0.8603, 0.0056, 0.7275], ["Tb", 0.4488, 0.5794, 0.8009], ["B", 0.1001, 0.0742, 0.891]]}, "structure_after_r2scan": {"lattice_angstrom": [[9.567, 5.524, 0.0], [-9.567, 5.524, 0.0], [0.0, 0.0, 45.92]], "sites_fractional": [["Ga", 0.0005, 0.5103, 0.6131], ["Ga", 0.1705, 0.8325, 0.6096], ["Ga", 0.9951, 0.991, 0.6118], ["Ga", 0.1716, 0.34, 0.6113], ["Ga", 0.3343, 0.662, 0.6099], ["Ga", 0.3368, 0.1677, 0.6125], ["Ga", 0.497, 0.4975, 0.6097], ["Ga", 0.667, 0.8323, 0.6082], ["Ga", 0.501, 0.9937, 0.6119], ["Ga", 0.667, 0.3337, 0.6117], ["Ga", 0.8252, 0.6644, 0.6094], ["Ga", 0.8477, 0.1738, 0.6112], ["N", 0.1705, 0.6667, 0.5967], ["N", 0.3384, 0.0028, 0.5975], ["N", 0.165, 0.1655, 0.5994], ["N", 0.3339, 0.4979, 0.5951], ["N", 0.4996, 0.8303, 0.5964], ["N", 0.5002, 0.332, 0.597], ["N", 0.662, 0.6637, 0.5954], ["N", 0.8351, 0.001, 0.5969], ["N", 0.6708, 0.1649, 0.5989], ["N", 0.8313, 0.5009, 0.5973], ["N", 0.9984, 0.8277, 0.5968], ["N", 0.0076, 0.3446, 0.5974], ["Ga", 0.1668, 0.6659, 0.5545], ["Ga", 0.3346, 0.001, 0.5548], ["Ga", 0.1667, 0.1669, 0.5556], ["Ga", 0.3332, 0.4996, 0.5537], ["Ga", 0.4993, 0.8331, 0.5542], ["Ga", 0.5, 0.3329, 0.5547], ["Ga", 0.6658, 0.6657, 0.5535], ["Ga", 0.8342, 0.0009, 0.5544], ["Ga", 0.6672, 0.1663, 0.5555], ["Ga", 0.8334, 0.4999, 0.5547], ["Ga", 0.9998, 0.8326, 0.5544], ["Ga", 0.0017, 0.3359, 0.5549], ["N", 0.0, 0.5, 0.5405], ["N", 0.1667, 0.8333, 0.5405], ["N", 0.0, 0.0, 0.5405], ["N", 0.1667, 0.3333, 0.5405], ["N", 0.3333, 0.6667, 0.5405], ["N", 0.3333, 0.1667, 0.5405], ["N", 0.5, 0.5, 0.5405], ["N", 0.6667, 0.8333, 0.5405], ["N", 0.5, 0.0, 0.5405], ["N", 0.6667, 0.3333, 0.5405], ["N", 0.8333, 0.6667, 0.5405], ["N", 0.8333, 0.1667, 0.5405], ["Ga", 0.0, 0.5, 0.4979], ["Ga", 0.1667, 0.8333, 0.4979], ["Ga", 0.0, 0.0, 0.4979], ["Ga", 0.1667, 0.3333, 0.4979], ["Ga", 0.3333, 0.6667, 0.4979], ["Ga", 0.3333, 0.1667, 0.4979], ["Ga", 0.5, 0.5, 0.4979], ["Ga", 0.6667, 0.8333, 0.4979], ["Ga", 0.5, 0.0, 0.4979], ["Ga", 0.6667, 0.3333, 0.4979], ["Ga", 0.8333, 0.6667, 0.4979], ["Ga", 0.8333, 0.1667, 0.4979], ["N", 0.1667, 0.6667, 0.4839], ["N", 0.3333, 1.0, 0.4839], ["N", 0.1667, 0.1667, 0.4839], ["N", 0.3333, 0.5, 0.4839], ["N", 0.5, 0.8333, 0.4839], ["N", 0.5, 0.3333, 0.4839], ["N", 0.6667, 0.6667, 0.4839], ["N", 0.8333, 1.0, 0.4839], ["N", 0.6667, 0.1667, 0.4839], ["N", 0.8333, 0.5, 0.4839], ["N", 0.0, 0.8333, 0.4839], ["N", 1.0, 0.3333, 0.4839], ["Ga", 0.1667, 0.6667, 0.4413], ["Ga", 0.3333, 1.0, 0.4413], ["Ga", 0.1667, 0.1667, 0.4413], ["Ga", 0.3333, 0.5, 0.4413], ["Ga", 0.5, 0.8333, 0.4413], ["Ga", 0.5, 0.3333, 0.4413], ["Ga", 0.6667, 0.6667, 0.4413], ["Ga", 0.8333, 1.0, 0.4413], ["Ga", 0.6667, 0.1667, 0.4413], ["Ga", 0.8333, 0.5, 0.4413], ["Ga", 0.0, 0.8333, 0.4413], ["Ga", 1.0, 0.3333, 0.4413], ["N", 0.0, 0.5, 0.4274], ["N", 0.1667, 0.8333, 0.4274], ["N", 0.0, 0.0, 0.4274], ["N", 0.1667, 0.3333, 0.4274], ["N", 0.3333, 0.6667, 0.4274], ["N", 0.3333, 0.1667, 0.4274], ["N", 0.5, 0.5, 0.4274], ["N", 0.6667, 0.8333, 0.4274], ["N", 0.5, 0.0, 0.4274], ["N", 0.6667, 0.3333, 0.4274], ["N", 0.8333, 0.6667, 0.4274], ["N", 0.8333, 0.1667, 0.4274], ["Ga", 0.0, 0.5, 0.3848], ["Ga", 0.1667, 0.8333, 0.3848], ["Ga", 0.0, 0.0, 0.3848], ["Ga", 0.1667, 0.3333, 0.3848], ["Ga", 0.3333, 0.6667, 0.3848], ["Ga", 0.3333, 0.1667, 0.3848], ["Ga", 0.5, 0.5, 0.3848], ["Ga", 0.6667, 0.8333, 0.3848], ["Ga", 0.5, 0.0, 0.3848], ["Ga", 0.6667, 0.3333, 0.3848], ["Ga", 0.8333, 0.6667, 0.3848], ["Ga", 0.8333, 0.1667, 0.3848], ["N", 0.1667, 0.6667, 0.3708], ["N", 0.3333, 1.0, 0.3708], ["N", 0.1667, 0.1667, 0.3708], ["N", 0.3333, 0.5, 0.3708], ["N", 0.5, 0.8333, 0.3708], ["N", 0.5, 0.3333, 0.3708], ["N", 0.6667, 0.6667, 0.3708], ["N", 0.8333, 1.0, 0.3708], ["N", 0.6667, 0.1667, 0.3708], ["N", 0.8333, 0.5, 0.3708], ["N", 0.0, 0.8333, 0.3708], ["N", 1.0, 0.3333, 0.3708], ["H", 0.3333, 1.0, 0.3486], ["H", 0.1667, 0.1667, 0.3486], ["H", 0.3333, 0.5, 0.3486], ["H", 0.5, 0.8333, 0.3486], ["H", 0.6667, 0.6667, 0.3486], ["H", 0.6667, 0.1667, 0.3486], ["H", 0.8333, 0.5, 0.3486], ["H", 0.0, 0.8333, 0.3486], ["H", 1.0, 0.3333, 0.3486], ["Ga", 0.0058, 0.506, 0.9979], ["Ga", 0.1642, 0.8295, 0.0026], ["Ga", 0.0018, 0.005, 0.9999], ["Ga", 0.1752, 0.3369, 0.9997], ["Ga", 0.326, 0.6639, 0.0053], ["Ga", 0.3329, 0.1616, 0.9991], ["Ga", 0.4995, 0.5089, 0.9998], ["Ga", 0.6654, 0.8341, 0.9971], ["Ga", 0.4934, 0.9924, 0.9992], ["Ga", 0.666, 0.3381, 0.0002], ["Ga", 0.8347, 0.6705, 0.0008], ["Ga", 0.8331, 0.1674, 0.9991], ["N", 0.1604, 0.6643, 0.0171], ["N", 0.3326, 0.998, 0.0145], ["N", 0.1697, 0.1674, 0.0139], ["N", 0.3333, 0.5004, 0.0159], ["N", 0.5006, 0.8315, 0.0138], ["N", 0.4976, 0.3368, 0.0127], ["N", 0.6679, 0.6711, 0.0137], ["N", 0.8304, 0.9998, 0.0131], ["N", 0.6633, 0.166, 0.0125], ["N", 0.8366, 0.5021, 0.0132], ["N", 0.0007, 0.8379, 0.0142], ["N", 0.0031, 0.3361, 0.0119], ["Ga", 0.1647, 0.6658, 0.0581], ["Ga", 0.3337, 0.0002, 0.0567], ["Ga", 0.1673, 0.1667, 0.0562], ["Ga", 0.3333, 0.4989, 0.0574], ["Ga", 0.5016, 0.8341, 0.0564], ["Ga", 0.4992, 0.3339, 0.0558], ["Ga", 0.6665, 0.6677, 0.0561], ["Ga", 0.8324, 0.9995, 0.0558], ["Ga", 0.6661, 0.1664, 0.0557], ["Ga", 0.8346, 0.5005, 0.056], ["Ga", 0.0, 0.8344, 0.0566], ["Ga", 0.0009, 0.3344, 0.0554], ["N", 0.0, 0.5, 0.0705], ["N", 0.1667, 0.8333, 0.0705], ["N", 0.0, 0.0, 0.0705], ["N", 0.1667, 0.3333, 0.0705], ["N", 0.3333, 0.6667, 0.0705], ["N", 0.3333, 0.1667, 0.0705], ["N", 0.5, 0.5, 0.0705], ["N", 0.6667, 0.8333, 0.0705], ["N", 0.5, 0.0, 0.0705], ["N", 0.6667, 0.3333, 0.0705], ["N", 0.8333, 0.6667, 0.0705], ["N", 0.8333, 0.1667, 0.0705], ["Ga", 0.0, 0.5, 0.1131], ["Ga", 0.1667, 0.8333, 0.1131], ["Ga", 0.0, 0.0, 0.1131], ["Ga", 0.1667, 0.3333, 0.1131], ["Ga", 0.3333, 0.6667, 0.1131], ["Ga", 0.3333, 0.1667, 0.1131], ["Ga", 0.5, 0.5, 0.1131], ["Ga", 0.6667, 0.8333, 0.1131], ["Ga", 0.5, 0.0, 0.1131], ["Ga", 0.6667, 0.3333, 0.1131], ["Ga", 0.8333, 0.6667, 0.1131], ["Ga", 0.8333, 0.1667, 0.1131], ["N", 0.1667, 0.6667, 0.1271], ["N", 0.3333, 1.0, 0.1271], ["N", 0.1667, 0.1667, 0.1271], ["N", 0.3333, 0.5, 0.1271], ["N", 0.5, 0.8333, 0.1271], ["N", 0.5, 0.3333, 0.1271], ["N", 0.6667, 0.6667, 0.1271], ["N", 0.8333, 1.0, 0.1271], ["N", 0.6667, 0.1667, 0.1271], ["N", 0.8333, 0.5, 0.1271], ["N", 0.0, 0.8333, 0.1271], ["N", 1.0, 0.3333, 0.1271], ["Ga", 0.1667, 0.6667, 0.1697], ["Ga", 0.3333, 1.0, 0.1697], ["Ga", 0.1667, 0.1667, 0.1697], ["Ga", 0.3333, 0.5, 0.1697], ["Ga", 0.5, 0.8333, 0.1697], ["Ga", 0.5, 0.3333, 0.1697], ["Ga", 0.6667, 0.6667, 0.1697], ["Ga", 0.8333, 1.0, 0.1697], ["Ga", 0.6667, 0.1667, 0.1697], ["Ga", 0.8333, 0.5, 0.1697], ["Ga", 0.0, 0.8333, 0.1697], ["Ga", 1.0, 0.3333, 0.1697], ["N", 0.0, 0.5, 0.1836], ["N", 0.1667, 0.8333, 0.1836], ["N", 0.0, 0.0, 0.1836], ["N", 0.1667, 0.3333, 0.1836], ["N", 0.3333, 0.6667, 0.1836], ["N", 0.3333, 0.1667, 0.1836], ["N", 0.5, 0.5, 0.1836], ["N", 0.6667, 0.8333, 0.1836], ["N", 0.5, 0.0, 0.1836], ["N", 0.6667, 0.3333, 0.1836], ["N", 0.8333, 0.6667, 0.1836], ["N", 0.8333, 0.1667, 0.1836], ["Ga", 0.0, 0.5, 0.2262], ["Ga", 0.1667, 0.8333, 0.2262], ["Ga", 0.0, 0.0, 0.2262], ["Ga", 0.1667, 0.3333, 0.2262], ["Ga", 0.3333, 0.6667, 0.2262], ["Ga", 0.3333, 0.1667, 0.2262], ["Ga", 0.5, 0.5, 0.2262], ["Ga", 0.6667, 0.8333, 0.2262], ["Ga", 0.5, 0.0, 0.2262], ["Ga", 0.6667, 0.3333, 0.2262], ["Ga", 0.8333, 0.6667, 0.2262], ["Ga", 0.8333, 0.1667, 0.2262], ["N", 0.1667, 0.6667, 0.2402], ["N", 0.3333, 1.0, 0.2402], ["N", 0.1667, 0.1667, 0.2402], ["N", 0.3333, 0.5, 0.2402], ["N", 0.5, 0.8333, 0.2402], ["N", 0.5, 0.3333, 0.2402], ["N", 0.6667, 0.6667, 0.2402], ["N", 0.8333, 1.0, 0.2402], ["N", 0.6667, 0.1667, 0.2402], ["N", 0.8333, 0.5, 0.2402], ["N", 0.0, 0.8333, 0.2402], ["N", 1.0, 0.3333, 0.2402], ["H", 0.3333, 1.0, 0.2624], ["H", 0.1667, 0.1667, 0.2624], ["H", 0.3333, 0.5, 0.2624], ["H", 0.5, 0.8333, 0.2624], ["H", 0.6667, 0.6667, 0.2624], ["H", 0.6667, 0.1667, 0.2624], ["H", 0.8333, 0.5, 0.2624], ["H", 0.0, 0.8333, 0.2624], ["H", 1.0, 0.3333, 0.2624], ["O", 0.8936, 0.207, 0.6502], ["Tb", 0.911, 0.3359, 0.7481], ["O", 0.4365, 0.2919, 0.8576], ["Tb", 0.0328, 0.403, 0.6789], ["O", 0.4917, 0.0884, 0.9025], ["O", 0.004, 0.3128, 0.8884], ["Tb", 0.5209, 0.3519, 0.6828], ["Tb", 0.8339, 0.5234, 0.9327], ["O", 0.666, 0.6617, 0.8799], ["Tb", 0.6977, 0.1663, 0.6719], ["Tb", 0.993, 0.7605, 0.6745], ["O", 0.9953, 0.0195, 0.9599], ["B", 0.81, 0.7058, 0.8773], ["B", 0.3166, 0.19, 0.7402], ["O", 0.6079, 0.4621, 0.9106], ["O", 0.493, 0.2464, 0.8103], ["O", 0.8424, 0.492, 0.7662], ["Tb", 0.8493, 0.8486, 0.9344], ["Tb", 0.3053, 0.9961, 0.7906], ["Tb", 0.6118, 0.3543, 0.7692], ["O", 0.6577, 0.3283, 0.6512], ["O", 0.8642, 0.9858, 0.8153], ["O", 0.3479, 0.5664, 0.7624], ["B", 0.8829, 0.3207, 0.8844], ["O", 0.6431, 0.0055, 0.8471], ["Tb", 0.044, 0.4766, 0.8337], ["O", 0.483, 0.9737, 0.959], ["O", 0.1177, 0.4915, 0.7245], ["O", 0.5228, 0.1574, 0.6987], ["Tb", 0.2991, 0.9537, 0.9303], ["O", 0.3736, 0.5285, 0.6921], ["Tb", 0.8646, 0.7809, 0.8049], ["O", 0.3453, 0.1442, 0.9589], ["B", 0.0182, 0.7982, 0.7437], ["O", 0.6855, 0.1888, 0.7675], ["O", 0.3217, 0.238, 0.7123], ["O", 0.9406, 0.616, 0.8115], ["O", 0.6932, 0.8516, 0.7563], ["O", 0.8396, 0.3124, 0.7047], ["O", 0.0478, 0.2154, 0.708], ["O", 0.3539, 0.6328, 0.6492], ["O", 0.3382, 0.1682, 0.6532], ["O", 0.1788, 0.6929, 0.8545], ["O", 0.0337, 0.5478, 0.9567], ["Tb", 0.3909, 0.337, 0.9364], ["Tb", 0.1299, 0.8837, 0.855], ["B", 0.5451, 0.8651, 0.8431], ["O", 0.0972, 0.9476, 0.8093], ["Tb", 0.4419, 0.6868, 0.9359], ["O", 0.2818, 0.6443, 0.9666], ["Tb", 0.5333, 0.1431, 0.8584], ["O", 0.2014, 0.2207, 0.9049], ["B", 0.4314, 0.3005, 0.828], ["O", 0.6526, 0.5881, 0.7856], ["O", 0.0493, 0.5117, 0.7853], ["O", 0.2036, 0.3316, 0.9601], ["O", 0.8786, 0.7691, 0.8524], ["O", 0.952, 0.033, 0.8998], ["O", 0.3435, 0.9895, 0.8375], ["O", 0.9158, 0.1414, 0.7648], ["B", 0.57, 0.5435, 0.8962], ["Tb", 0.2505, 0.697, 0.7485], ["O", 0.1376, 0.8178, 0.7571], ["O", 0.2866, 0.5632, 0.8422], ["Tb", 0.2581, 0.3481, 0.8634], ["O", 0.4039, 0.1441, 0.7511], ["O", 0.4322, 0.5193, 0.8983], ["O", 0.2327, 0.2078, 0.7601], ["O", 0.8082, 0.3297, 0.9067], ["B", 0.1798, 0.6761, 0.9515], ["O", 0.5608, 0.798, 0.8196], ["Tb", 0.0218, 0.2118, 0.9347], ["O", 0.6565, 0.8267, 0.9552], ["Tb", 0.5061, 0.7899, 0.6823], ["O", 0.4676, 0.4855, 0.6497], ["O", 0.3682, 0.836, 0.7107], ["O", 0.3566, 0.3611, 0.8171], ["Tb", 0.5349, 0.0364, 0.735], ["O", 0.788, 0.6764, 0.6504], ["O", 0.1813, 0.8341, 0.6489], ["B", 0.3532, 0.5056, 0.6607], ["O", 0.8393, 0.683, 0.9611], ["O", 0.2101, 0.3751, 0.6529], ["O", 0.6706, 0.8142, 0.6486], ["O", 0.8329, 0.172, 0.9586], ["O", 0.1317, 0.9603, 0.6976], ["Tb", 0.6471, 0.1639, 0.9389], ["O", 0.6724, 0.3497, 0.9599], ["Tb", 0.8985, 0.1054, 0.8569], ["Tb", 0.3281, 0.9833, 0.6794], ["O", 0.1488, 0.9792, 0.8984], ["O", 0.0642, 0.2848, 0.829], ["O", 0.9965, 0.5442, 0.6523], ["O", 0.9468, 0.7013, 0.722], ["O", 0.2417, 0.7193, 0.9227], ["Tb", 0.138, 0.1397, 0.6742], ["O", 0.7384, 0.7676, 0.6934], ["O", 0.1708, 0.7976, 0.9636], ["O", 0.1107, 0.1051, 0.8592], ["O", 0.4212, 0.8953, 0.7735], ["O", 0.4295, 0.7991, 0.8614], ["Tb", 0.0747, 0.1393, 0.797], ["O", 0.594, 0.4478, 0.728], ["O", 0.9395, 0.8563, 0.7554], ["O", 0.6765, 0.9977, 0.7055], ["O", 0.4805, 0.5343, 0.9605], ["O", 0.9824, 0.9576, 0.6511], ["O", 0.5037, 0.9646, 0.6524], ["B", 0.2995, 0.6875, 0.8534], ["Tb", 0.2545, 0.3968, 0.7293], ["Tb", 0.6959, 0.9911, 0.7891], ["O", 0.8362, 0.3047, 0.8556], ["B", 0.9438, 0.5481, 0.7872], ["O", 0.8804, 0.6988, 0.9009], ["Tb", 0.7251, 0.6672, 0.7379], ["B", 0.7368, 0.756, 0.6632], ["Tb", 0.8664, 0.0058, 0.7252], ["Tb", 0.4593, 0.5857, 0.8008], ["B", 0.1092, 0.0817, 0.8912]]}, "definitions": "The barrier for holes is the channel's valence edge less the insulator's, and that for electrons is the insulator's conduction edge less the channel's. By our own rule, the glass's valence edge passes over one filled level for every 20 anions, which in oxides usually puts it 0.2 to 0.7 eV under the highest, and with nitrogen can put it further. Its conduction edge passes over up to as many empty levels that are spread over fewer than ten atoms.", "run_times": ["r²SCAN and HSE06 on the channel's crystal in our DFT code (4 atoms): 11 s on 16 vCPUs (Intel Xeon).", "melt, quench and vibrations of the glass with PET-MAD, 6 runs (100 atoms): 920 to 1,463 s each on 4 vCPUs (AMD EPYC, Intel Xeon).", "r²SCAN relaxation of the glass in our DFT code, 6 runs (100 atoms): 214 to 857 s each on 16 vCPUs (Intel Xeon).", "levels of the glass in our DFT code, once with HSE06 and twice with dielectric-dependent PBE0, 6 runs (100 atoms): 254 to 576 s each on 16 vCPUs (Intel Xeon).", "melt and quench of the insulator on the channel with PET-MAD, 10 runs (287 atoms): 824 to 1,952 s each on 16 vCPUs (AMD EPYC, Intel Xeon).", "r²SCAN relaxation of the stack in our DFT code, 10 runs (377 atoms): 427 to 1,241 s each on 16 vCPUs (Intel Xeon)."]}